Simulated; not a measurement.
{"formula": "Cs3HTe", "space_group": "Pm-3m", "property": "Bader charges", "method": {"name": "r²SCAN+rVV10, with Bader's analysis of the density", "program": "our DFT code", "known_error": "In our tests on over 100 crystals, our DFT code's and VASP's mean charges of an element differed by 0.01 e in the median, and by about 0.3 e at most, in perchlorates, where our DFT code's match a calculation with all the electrons."}, "notes": ["A Bader charge is not an oxidation state: in a salt it's usually smaller, and in an alloy it also counts how the atoms share the space.", "Our own script averages the atoms' charges, and gives any maximum of the density on a bond between two like atoms of a non-metal or metalloid to those atoms.", "The values leave out spin–orbit coupling.", "The remaining notes are on the crystal's structure and ground state.", "The gap in r²SCAN+rVV10 is typically 20 to 30% too narrow, by our tests.", "With spin–orbit coupling a gap in r²SCAN+rVV10 is usually too narrow, so it needn't be nearer the real one than the gap without."], "structure": {"cell": {"a": 5.815}, "sites": [["Cs", "3c", 0, 0.5, 0.5], ["H", "1b", 0.5, 0.5, 0.5], ["Te", "1a", 0, 0, 0]], "relaxed_in": "r²SCAN+rVV10", "starting_structure": "a calculated one from the Open Quantum Materials Database"}, "values": {"mean_charges_e": {"Cs": 0.74, "H": -0.74, "Te": -1.48}, "mean_basin_volumes_Å3": {"Cs": 38.9, "H": 13.7, "Te": 66.2}}, "ground_state": {"method": "r²SCAN+rVV10", "program": "our DFT code", "energy_above_hull_meV_per_atom": 12, "magnetic_order": "none"}, "notes_on_the_results": {"notes": ["The remaining notes are on the crystal's structure and ground state.", "The crystal's relaxation began in space group Pnma with 20 atoms in the primitive cell, and ended within 0.03 Å of the higher symmetry of space group Pm-3m.", "The crystal lies 12 meV per atom above another structure of this formula, one from Alexandria in space group P6_3/mmc."]}, "run_times": {"this_property": ["Our DFT code, r²SCAN+rVV10 single point with Bader charges (5 atoms, 256 k-points): 8 s on 4 vCPUs (Intel Xeon)."]}}